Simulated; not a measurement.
{"formula": "LaCu4In", "space_group": "F-43m", "property": "refractive index and optical absorption", "method": {"name": "r²SCAN by independent particles, moved to HSE06's gap, without excitons, local fields, phonons or spin–orbit coupling", "program": "dft", "known_error": "In our tests on 54 crystals with direct gaps over 1.2 eV, it missed the refractive index measured below the gap by 3% on average, while Abbe numbers were about a quarter too high, and absorption near the edge was often only half the measured."}, "notes": ["r²SCAN misplaces the f levels of La, so the transitions from or to them are unreliable.", "The onsets share the error of HSE06's gap. In our tests on 80 compounds of Cu or Ag, HSE06 missed the measured gap by 0.35 eV on average, and was usually too narrow.", "Coordinates of k are in the reciprocal axes of the conventional cell.", "The remaining notes are on the crystal's structure and ground state.", "In an intermetallic compound, boride, carbide or silicide of a transition metal, the gap in r²SCAN can be too wide as well as too narrow."], "caution": "Some of these results are doubtful; see the notes after them.", "values": {"refractive_index_at_long_wavelengths": 6.53, "electronic_permittivity": 42.7, "refractive_index_at_589_nm": 3.64, "abbe_number": null, "onset_of_direct_absorption_at_1_per_μm_eV": 0.65, "onset_above_band_gap_eV": 0.32, "onset_of_direct_absorption_at_10_per_μm_eV": 0.88, "direct_absorption_at_589_nm_per_μm": 97, "efficiency_of_an_ideal_solar_cell_0.5_μm_thick_by_direct_absorption_percent": 5.7}, "structure": {"cell": {"a": 7.363}, "sites": [["La", "4a", 0, 0, 0], ["Cu", "16e", 0.6234, 0.6234, 0.6234], ["In", "4c", 0.25, 0.25, 0.25]], "relaxed_in": "r²SCAN", "starting_structure": "a calculated one from the Open Quantum Materials Database"}, "ground_state": {"method": "r²SCAN", "program": "dft", "energy_above_hull_meV_per_atom": 38, "magnetic_order": "none"}, "notes_on_the_results": {"notes": ["Every transition is moved up by 0.02 eV, which makes the least direct gap 0.65 eV, as in HSE06. The band gap in HSE06 is 0.33 eV, and without phonons nothing is absorbed between the two.", "The transition across r²SCAN's least direct gap, at a point near k = (0.4, 0.4, 0), is allowed: its Kane energy 2|p|²/m is 1.91 eV, as a mean over polarisations.", "Up to 8 eV, the mean ε₂, smoothed by 0.1 eV, has a peak of 83 at 1.3 eV.", "Light of 589 nm lies above the direct gap, so the index there is the real part of a complex one, which we haven't tested and which can change fast with the wavelength. The index doesn't rise from 656 nm to 486, where it is 3.88 and 1.86, so it has no Abbe number.", "Sunlight (AM1.5G) offers 68.3 mA/cm² above the band gap of 0.33 eV, of which a film 500 nm thick on a mirror, with no reflection at its front, absorbs 61.1 by direct transitions. With only the radiative loss of a perfect absorber with that gap, a film's efficiency would be 5.7%.", "The remaining notes are on the crystal's structure and ground state.", "Learned potentials relaxed some other structures of this formula and put them higher, and DFT didn't calculate them, so one may still be lower."]}, "run_times": {"this_property": ["HSE06 single point with band energies, 3 runs (6 atoms, 5×5×5 k-mesh): from 13 s (bands at 6 k-points) to 18 s (bands at 7 k-points) on 16 vCPUs (AMD EPYC), summing to 48 s.", "r²SCAN single point with independent-particle optics (6 atoms, 7×7×7 k-mesh, 83 bands, k·p interpolation between the k-points): 35 s on 4 vCPUs (AMD EPYC).", "r²SCAN single point with independent-particle optics (6 atoms, 7×7×7 k-mesh, 1 k-point for the optics, 21 empty bands): 14 s on 4 vCPUs (AMD EPYC).", "Together these used 16 vCPU-minutes."]}}